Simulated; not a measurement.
{"formula": "GaMo4Se8", "space_group": "R3m", "property": "Bader charges", "method": {"name": "r²SCAN, with Bader's analysis of the density", "program": "our DFT code", "known_error": "In our tests on over 100 crystals, our DFT code's and VASP's mean charges of an element differed by 0.01 e in the median, and by about 0.3 e at most, in perchlorates, where our DFT code's match a calculation with all the electrons."}, "notes": ["Sites are numbered by element in the order of the structure's list, and are given only where an element's atoms differ by 0.05 e or more.", "A Bader charge is not an oxidation state: in a salt it's usually smaller, and in an alloy it also counts how the atoms share the space.", "Our own script averages the atoms' charges, and gives any maximum of the density on a bond between two like atoms of a non-metal or metalloid to those atoms.", "The remaining notes are on the crystal's structure and ground state.", "r²SCAN can choose the wrong magnetic order, or give one to a crystal that really has none."], "caution": "The crystal's structure or ground state is in some doubt; see the notes after the results.", "values": {"mean_charges_e": {"Ga": 1.05, "Mo": 1.05, "Se": -0.66}, "charges_of_unlike_sites_e": {"Se1": -0.76, "Se2": -0.56, "Se3": -0.55, "Se4": -0.76}, "mean_basin_volumes_Å3": {"Ga": 14.7, "Mo": 14.2, "Se": 24.7}}, "structure": {"cell": {"a": 7.292, "c": 17.546}, "sites": [["Ga", "3a", 0, 0, 0], ["Mo", "3a", 0, 0, 0.4061], ["Mo", "9b", 0.1986, 0.8014, 0.2003], ["Se", "3a", 0, 0, 0.1377], ["Se", "3a", 0, 0, 0.6344], ["Se", "9b", 0.182, 0.818, 0.4577], ["Se", "9b", 0.1818, 0.8182, 0.957]], "relaxed_in": "r²SCAN", "starting_structure": "a measured one from the Crystallography Open Database"}, "ground_state": {"method": "r²SCAN", "program": "our DFT code", "energy_above_hull_meV_per_atom": 13, "magnetic_order": "ferromagnetic", "kind_of_order_is_decided_in_this_method": false}, "notes_on_the_results": {"notes": ["The remaining notes are on the crystal's structure and ground state.", "The magnetic order is undecided, since the lowest states are too close to rank with confidence.", "The gap depends on the order: in r²SCAN and on the same k-points, another state, with opposed spins and no net moment, has a gap that is 0.09 eV wider.", "In r²SCAN, a gap as narrow as this crystal's is often half the real one, or less."]}, "run_times": {"this_property": ["Our DFT code, r²SCAN single point with Bader charges (13 atoms, 6×6×6 k-mesh, spin-polarised): 43 s on 16 vCPUs (AMD EPYC)."]}}